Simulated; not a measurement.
{"formula": "Pa2O2Cl5", "space_group": "Cmmm", "property": "relaxed structure and formation energy", "method": {"name": "r²SCAN+rVV10", "program": "dft", "known_error": "On compounds of Pa to Cm in our tests, with or without rVV10, it missed over 50 measured formation enthalpies by 0.07 to 0.08 eV per atom and 147 volumes by 2.2% on average. Its competing phases and elements may have used any of our builds. Put on one zero, their energies agreed within 0.13 meV per atom in nine of ten, but about one magnetic run in fifty ended in another state."}, "notes": ["A learned potential took the relaxation's first steps, and DFT finished it. No distortion of lower symmetry was looked for, except any that an order of spins or orbitals brings, so the crystal may be unstable against one.", "The values with spin–orbit coupling rest on a further run, with no atom moved and the spins started along c. All the others leave it out. With Pa to Cm we haven't tested the coupling's effect on the formation energy against measurement, and it can differ much between functionals and between programs.", "The hull is built from a list of measured and predicted phases of these elements, in the same method. Most of those were relaxed by a learned potential and then loosely by DFT, which in a few left the potential's cell as it was.", "In our tests the cohesive energies of Th to Cm missed by up to 1 eV per atom.", "A label such as Cl1 counts that element's sites, in the structure's order.", "The formation energy is relative to tetragonal Pa, O₂ molecules and Cl₂ molecules.", "Our list of phases has no other structure of this formula, so none was compared.", "Few compounds of Pa have been made, so a missing competing phase is likelier than usual.", "A partly filled 5f shell has several states in r²SCAN, and a calculation can end in one that is up to 0.1 eV per atom above the lowest, with another gap and another ranking of the magnetic orders.", "The moments on protactinium are the spins alone, without the orbital moment, which opposes the spin and is usually as large or larger. The real moments on protactinium, and their order, may be quite different, or they may vanish.", "Protactinium has no stable isotope, so this crystal is radioactive.", "Its gap is called direct or indirect in the zone of the magnetic cell, which is twice as large as the crystal's primitive cell and folds its bands. r²SCAN puts the filled 5f levels of protactinium too high and the empty ones too low, so the real gap may be much wider than r²SCAN's, as it was by 1.5 to 2 eV in our tests of three dioxides.", "With spin–orbit coupling a gap in r²SCAN+rVV10 is usually too narrow, so it needn't be nearer the real one than the gap without.", "r²SCAN+rVV10 can choose the wrong magnetic order, or give one to a crystal that really has none."], "caution": "Some of these results are doubtful; see the notes after them.", "structure": {"cell": {"a": 8.524, "b": 13.844, "c": 4.14}, "sites": [["Pa", "4i", 0, 0.1996, 0], ["O", "4j", 0, 0.1996, 0.5], ["Cl", "2a", 0, 0, 0], ["Cl", "8p", 0.1897, 0.3614, 0]], "relaxed_in": "r²SCAN+rVV10", "before_relaxation": {"source": "a guess, made by putting other elements into another crystal's structure, and relaxing or resizing it with learned potentials", "space_group": "Cmmm", "cell": {"a": 8.537, "b": 13.999, "c": 4.153}, "sites": [["Pa", "4i", 0, 0.1988, 0], ["O", "4j", 0, 0.1981, 0.5], ["Cl", "2a", 0, 0, 0], ["Cl", "8p", 0.1886, 0.3601, 0]]}}, "values": {"formation_energy_eV_per_atom": -2.774, "energy_above_hull_meV_per_atom": 17, "cohesive_energy_eV_per_atom": 5.66, "band_gap_eV": 0.11, "gap_is_direct": true, "least_direct_gap_eV": 0.11, "density_g_per_cm3": 4.56, "volume_Å3_per_atom": 27.14, "magnetic_order": "antiferromagnetic", "kind_of_order_is_decided_in_this_method": true, "net_moment_μB_per_formula_unit": 0.0, "formation_energy_with_spin_orbit_eV_per_atom": -2.787, "band_gap_with_spin_orbit_eV": 0.0, "dimensions_of_bonding": 3, "is_polar": false, "nearest_neighbours_Å": {"Pa–O": 2.07, "Pa–Cl": 2.76}, "neighbours": {"Pa": "2 O at 2.07 Å (180° apart) and 5 Cl (3 at 2.76 and 2 at 2.78 Å) [PaO₂Cl₅ pentagonal bipyramid]", "O": "2 Pa at 2.07 Å (180° apart)", "Cl1": "2 Pa at 2.76 Å (180° apart)", "Cl2": "2 Pa at 2.76 and 2.78 Å (108° apart)"}, "lowest_mixture_of_other_formulas": [{"formula": "PaCl4", "space_group": "I4_1/amd", "share_of_atoms": 0.556, "formation_energy_eV_per_atom": -2.295, "structure_is_from": "the Materials Project"}, {"formula": "PaO2Cl", "space_group": "Cmcm", "share_of_atoms": 0.444, "formation_energy_eV_per_atom": -3.411, "structure_is_by_analogy": true}], "energy_above_that_mixture_meV_per_atom": 17}, "notes_on_the_results": {"notes": ["Through its 2 O and 5 Cl, Pa shares edges with 2 Pa, and corners with 3 Pa.", "The relaxed crystal is itself among the listed phases, one built by analogy with a form of U₂O₂Cl₅.", "In its magnetic order, a distortion shifts atoms by up to 0.01 Å, which is averaged out in the structure that is given.", "With spin–orbit coupling any gap is at most 0.05 eV."]}, "run_times": {"relaxation_and_ground_state": ["The learned potential PET-MAD, first guess at the structure, which DFT may not use (9 atoms): 10 s on 4 vCPUs (AMD EPYC).", "r²SCAN+rVV10 single point, 8 runs (9 atoms): from 13 s (120 k-points, light settings) to 30 s (120 k-points, spin-polarised, light settings) on 4 vCPUs (Intel Xeon), summing to 2.9 min.", "r²SCAN+rVV10 single point, 17 runs (spin-polarised): from 5 s (18 atoms, 60 k-points, light settings) to 57 s (18 atoms, 192 k-points) on 16 vCPUs, summing to 6.5 min.", "r²SCAN+rVV10 relaxation, 3 runs (spin-polarised): from 16 s (18 atoms, 75 k-points, 5 steps) to 20 s (18 atoms, 96 k-points, 4 steps) on 16 vCPUs, summing to 55 s.", "r²SCAN+rVV10 single point with band energies, 3 runs (18 atoms, spin-polarised): from 12 s (3×3×3 k-mesh, bands at 8 k-points) to 67 s (192 k-points, bands at 106 k-points) on 16 vCPUs, summing to 2.2 min.", "r²SCAN+rVV10+SOC single point with band energies (18 atoms, 3×3×3 k-mesh, bands at 8 k-points): 74 s on 16 vCPUs (Intel Xeon).", "Together these used 3.1 vCPU-hours."]}}